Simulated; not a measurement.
{"formula": "LaAg2In2", "space_group": "I4/mmm", "property": "electric field gradients and quadrupole couplings", "method": {"name": "r²SCAN", "program": "dft", "known_error": "In our tests on 74 crystals, 83 quadrupole couplings of various elements lay typically 10% from the measured ones, and within 25% four times in five, though small ones can be far off."}, "notes": ["The gradients are for atoms at rest. Vzz is the tensor's principal value of largest size. A coupling is the size of eQVzz/h, for the isotope's tabulated quadrupole moment Q (Stone, IAEA, INDC(NDS)-0833, 2021).", "Spin–orbit coupling is left out, which can move the gradients at and beside In. In our tests it moved some heavy elements' by next to nothing, and Bi's in Bi₂Se₃ by over half."], "caution": "Some of these results are doubtful; see the notes after them.", "values": {"sites": {"La": {"Vzz_1e21_V_per_m2": 6.45, "asymmetry": 0.0, "isotope": "139La", "quadrupole_coupling_size_MHz": 32.1, "highest_NQR_line_MHz": 6.88}, "Ag": {"Vzz_1e21_V_per_m2": -2.92, "asymmetry": 0.0}, "In": {"Vzz_1e21_V_per_m2": -8.19, "asymmetry": 0.0, "Vzz_axis": "along c", "isotope": "115In", "quadrupole_coupling_size_MHz": 153, "highest_NQR_line_MHz": 25.5}}}, "structure": {"cell": {"a": 4.497, "c": 12.08}, "sites": [["La", "2a", 0, 0, 0], ["Ag", "4e", 0, 0, 0.3897], ["In", "4d", 0, 0.5, 0.25]], "relaxed_in": "r²SCAN", "starting_structure": "a calculated one from the Alexandria database"}, "ground_state": {"method": "r²SCAN", "program": "dft", "energy_above_hull_meV_per_atom": 36, "magnetic_order": "none"}, "notes_on_the_results": {"notes": ["By Löwdin's projections, In's p orbital along the axis of Vzz holds 0.96 electrons, and the two across it 0.73 each on average. These counts move charge from anions to cations, so they compare only between sites with like neighbours, and to about 0.03 electron. In our tests such counts followed large changes of a gradient, but not always those of about 10%.", "At La and Ag, a coarser mesh of k-points may change the gradient by up to a quarter, or by 0.04 × 10²¹ V/m² where it is small."]}, "run_times": {"this_property": ["r²SCAN single point with electric field gradients (5 atoms, 3,888 k-points): 10 s on 16 vCPUs (AMD EPYC).", "r²SCAN single point with electric field gradients (5 atoms, 1,600 k-points): 18 s on 4 vCPUs (AMD EPYC).", "r²SCAN single point (5 atoms, 800 k-points): 18 s on 4 vCPUs (AMD EPYC).", "Together these used 5.1 vCPU-minutes."]}}